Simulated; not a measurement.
{"formula": "PrAs", "space_group": "Fm-3m", "property": "the band gap in LAK, TASK, mTASK or HLE17, semilocal stand-ins for a hybrid", "method": {"name": "a meta-GGA made for gaps, starting from the crystal as relaxed in r²SCAN+rVV10", "program": "VASP 6.6.1", "settings": {"functional": "mTASK"}, "run_in": "mTASK", "in_general": "Each meta-GGA is self-consistent on the ground state's structure and magnetic order, without spin–orbit coupling. In our tests against measured gaps, mean errors for s–p semiconductors and wide-gap insulators were: TASK +0.1 and −0.5 eV, mTASK +0.4 and +0.5, LAK −0.2 and −2.4, HLE17 −0.3 and −1.7, and r²SCAN −0.6 and −2.5. All were low for oxides with empty d shells, and TASK averaged −0.7 in oxides and fluorides. VASP gives the levels, and our own scripts find the band edges. Any check in GPAW calls Libxc through a wrapper of our own for LAK and HLE17, and makes some of its PAW files afresh.", "caveats": ["Our PAW files hold the 4f electrons of Pr in the core, as those of a trivalent ion, so its 4f moments and levels are left out unless a method treats that shell by name."]}, "structure": {"cell": {"a": 6.068}, "sites": [["Pr", "4a", 0, 0, 0], ["As", "4b", 0.5, 0.5, 0.5]], "relaxed_in": "r²SCAN+rVV10", "starting_structure": "a measured one from the Crystallography Open Database"}, "values": {"band_gap_in_mTASK_in_eV": 0, "excess_of_the_least_direct_gap_over_the_band_gap_in_mTASK_in_eV": null}, "notes_on_the_results": {"notes": ["Band gap in mTASK, by VASP, on the structure that r²SCAN+rVV10 gave: none, as the valence and conduction bands overlap, by at least 0.12 eV. The valence bands' top is at Γ, and the conduction bands' bottom at X.", "Band gap in r²SCAN+rVV10 itself, by our DFT code in the ground state: none, as the valence and conduction bands overlap, by at least 0.66 eV. The valence bands' top is at Γ, and the conduction bands' bottom at X."]}, "run_times": {"this_calculation": ["VASP, mTASK ground state and band-edge search (2 atoms, 7×7×7 k-mesh): 56 s on 16 vCPUs (AMD EPYC)."]}}